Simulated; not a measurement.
{"formula": "NbBr4", "space_group": "C2/m", "property": "phonon spectrum", "method": {"name": "harmonic phonons by finite displacements in r²SCAN+rVV10", "program": "The DFT code for the forces and phonopy 4.13 for the interpolation, with our own scripts for the force constants and sums", "known_error": "In our tests of r²SCAN on insulators without moments, the highest optical frequency at Γ, without any longitudinal shift, was typically 1.3% from the measured one (91 crystals) and the entropy at 298 K 1.2% (62), with nine in ten within about 6 and 4%, but one soft polar mode was 30% too low."}, "notes": ["The force constants are from frozen waves at 6 distinct wavevectors, on a superlattice that is at least 14 Å across.", "The LO–TO splitting is from Born charges and ε∞ found by perturbation theory with r²SCAN.", "The optical frequencies at Γ are without the shift of the longitudinal modes.", "The sums over the modes are given whether or not the crystal survives to each temperature, and leave out anharmonicity and thermal expansion.", "An instability between the calculated wavevectors could be missed, as could a weak one to a uniform strain.", "The Debye temperature is that of a Debye spectrum with the same mean frequency, and can lie far from the usual one, which rests on the sound waves.", "The dispersion's lines are in the reciprocal axes of the conventional cell, and run from Γ up to the wave that doubles the primitive cell. A point with * is interpolated, which is least sure for the lowest branches, and can make a real mode imaginary. At ζ = 0 the longitudinal modes have their shift for that direction.", "Wavevectors q are in the reciprocal axes of the conventional cell."], "caution": "The crystal's structure or ground state is in some doubt; see the notes after the results.", "values": {"has_imaginary_modes": false, "highest_frequency_cm-1": 323, "optical_frequencies_at_gamma_cm-1": [37, 45, 71, 76, 77, 81, 87, 88, 93, 105, 105, 120, 128, 137, 147, 151, 152, 154, 171, 183, 210, 213, 222, 244, 268, 284, 287], "highest_longitudinal_frequency_at_gamma_cm-1": 323, "frequencies_at_zone_boundary_cm-1": {"q = (0, 0, 1/2)": [18, 21, 44, 46, 46, 68, 76, 83, 84, 87, 90, 91, 105, 108, 116, 125, 135, 147, 150, 152, 156, 175, 182, 210, 211, 219, 245, 267, 281, 313], "q = (1, 0, 1/2)": [23, 24, 34, 47, 56, 68, 72, 76, 80, 86, 92, 96, 104, 108, 121, 123, 137, 147, 150, 150, 154, 172, 183, 210, 211, 220, 251, 274, 282, 308], "q = (1, 0, 0)": [32, 41, 44, 49, 54, 67, 76, 79, 83, 84, 87, 97, 104, 109, 115, 119, 134, 147, 149, 151, 159, 178, 183, 210, 213, 220, 252, 259, 291, 295], "q = (1/2, 1/2, 0)": [37, 45, 46, 48, 56, 57, 75, 80, 88, 91, 94, 104, 110, 111, 112, 120, 125, 128, 149, 153, 154, 172, 200, 214, 219, 236, 246, 267, 273, 277], "q = (1/2, 1/2, 1/2)": [40, 46, 47, 49, 57, 58, 74, 81, 90, 92, 93, 105, 110, 111, 115, 119, 125, 129, 150, 153, 154, 169, 199, 212, 218, 236, 241, 266, 285, 291]}, "dispersion_cm-1": {"(ζ, 0, 0)": {"ζ = 0": [0, 0, 0, 37, 45, 71, 76, 77, 81, 87, 88, 95, 105, 105, 120, 128, 137, 147, 151, 153, 154, 171, 183, 210, 213, 222, 244, 268, 286, 295], "ζ = 1/2*": [22, 27, 34, 42, 50, 68, 76, 78, 82, 88, 89, 93, 104, 107, 117, 125, 135, 146, 149, 152, 157, 175, 183, 209, 213, 220, 248, 261, 287, 294], "ζ = 1": [32, 41, 44, 49, 54, 67, 76, 79, 83, 84, 87, 97, 104, 109, 115, 119, 134, 147, 149, 151, 159, 178, 183, 210, 213, 220, 252, 259, 291, 295]}, "(0, ζ, 0)": {"ζ = 0": [0, 0, 0, 37, 45, 76, 77, 80, 83, 87, 88, 93, 105, 105, 120, 128, 137, 147, 151, 152, 159, 171, 197, 210, 222, 225, 244, 268, 284, 287], "ζ = 1/2*": [34, 42, 46, 53, 56, 57, 74, 80, 88, 92, 93, 104, 108, 111, 114, 120, 125, 128, 149, 154, 154, 172, 200, 212, 223, 238, 246, 267, 274, 281], "ζ = 1": [32, 41, 44, 49, 54, 67, 76, 79, 83, 84, 87, 97, 104, 109, 115, 119, 134, 147, 149, 151, 159, 178, 183, 210, 213, 220, 252, 259, 291, 295]}, "(0, 0, ζ)": {"ζ = 0": [0, 0, 0, 37, 45, 71, 76, 77, 81, 87, 88, 93, 105, 105, 120, 128, 137, 147, 151, 152, 154, 171, 183, 210, 213, 222, 244, 268, 286, 315], "ζ = 1/4*": [12, 15, 31, 42, 46, 69, 76, 80, 82, 89, 90, 92, 105, 106, 118, 127, 136, 147, 150, 152, 156, 173, 183, 209, 212, 220, 244, 268, 284, 314], "ζ = 1/2": [18, 21, 44, 46, 46, 68, 76, 83, 84, 87, 90, 91, 105, 108, 116, 125, 135, 147, 150, 152, 156, 175, 182, 210, 211, 219, 245, 267, 281, 313]}}, "density_of_states": {"bin_width_cm-1": 20, "percent_of_modes": [1, 5, 11, 8, 14, 12, 7, 12, 3, 3, 6, 4, 3, 5, 4, 1, 0]}, "mean_frequency_cm-1": 136, "mean_frequency_by_element_cm-1": {"Nb": 188, "Br": 123}, "debye_temperature_of_the_mean_frequency_K": 261, "widest_gap_cm-1": 9, "branch_groups": [{"branches": 21, "range_cm-1": [0, 159], "kinetic_energy_percent": {"Br": 90, "Nb": 10}}, {"branches": 2, "range_cm-1": [168, 201], "kinetic_energy_percent": {"Br": 70, "Nb": 30}}, {"branches": 4, "range_cm-1": [209, 252], "kinetic_energy_percent": {"Br": 65, "Nb": 35}}, {"branches": 3, "range_cm-1": [259, 323], "kinetic_energy_percent": {"Nb": 61, "Br": 39}}], "zero_point_energy_meV_per_atom": 25.3, "vibrational_free_energy_meV_per_atom": {"50 K": 24, "100 K": 18, "200 K": -8, "298 K": -44, "600 K": -200, "1000 K": -467}, "vibrational_entropy_J_per_K_mol_atoms": {"50 K": 6.9, "100 K": 16.8, "200 K": 31.1, "298 K": 40.4, "600 K": 57.5, "1000 K": 70.1}, "isochoric_heat_capacity_J_per_K_mol_atoms": {"50 K": 10.5, "100 K": 18.0, "200 K": 22.6, "298 K": 23.8, "600 K": 24.7, "1000 K": 24.8}, "isochoric_specific_heat_at_298_K_J_per_g_K": 0.289, "mean_on_site_force_constant_N_per_m": {"Nb": 236, "Br": 91}, "rms_displacement_along_one_axis_at_298_K_Å": {"Nb": 0.12, "Br": 0.146}, "rms_displacement_along_one_axis_at_0_K_Å": {"Nb": 0.039, "Br": 0.05}, "rms_displacement_by_axis_at_298_K_Å": {"Nb": {"a": 0.124, "b": 0.103, "c": 0.136}, "Br": {"a": 0.153, "b": 0.128, "c": 0.155}}}, "structure": {"cell": {"a": 12.381, "b": 7.158, "c": 8.668, "beta": 131.66}, "sites": [["Nb", "4g", 0, 0.2161, 0], ["Br", "4i", 0.2196, 0, 0.1794], ["Br", "4i", 0.3091, 0, 0.8431], ["Br", "8j", 0.0329, 0.2449, 0.3129]], "relaxed_in": "r²SCAN+rVV10", "starting_structure": "a measured one from the Crystallography Open Database"}, "ground_state": {"method": "r²SCAN+rVV10", "program": "dft", "energy_above_hull_meV_per_atom": 0, "magnetic_order": "none"}, "notes_on_the_results": {"notes": ["The zone's boundary is listed only where a wave doubles the cell. The softest mode there has 77% of its kinetic energy on Br and 23% on Nb, and moves the atoms mostly along a.", "The remaining notes are on the crystal's structure and ground state.", "At its size, the gap in r²SCAN+rVV10 is typically 20 to 40% too narrow, by our tests, and can be under half the real one."]}, "run_times": {"this_property": ["r²SCAN+rVV10 single point (10 atoms, 128 k-points): 21 s on 4 vCPUs (AMD EPYC).", "r²SCAN+rVV10 single point, 77 runs: from 9 s (10 atoms, 128 k-points) to 27 s (20 atoms, 64 k-points) on 16 vCPUs, summing to 21 min.", "r²SCAN DFPT permittivity and Born charges with their ground state (10 atoms, 96 k-points, further k-points of its own for the field's response): 22 s on 16 vCPUs (AMD EPYC).", "phonopy, phonon spectrum and thermal properties from given force constants (10 atoms): 3 s on 4 vCPUs (Intel Xeon).", "phonopy, phonon density of states from given force constants (10 atoms): 2 s on 4 vCPUs (Intel Xeon).", "phonopy, phonon dispersion from given force constants (10 atoms): 1 s on 4 vCPUs (Intel Xeon).", "Together these used 5.8 vCPU-hours."]}}